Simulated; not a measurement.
{"title": "On bare NiO(100), AlCl₃ converts the oxide: one Ni atom leaves with Cl ligands, and the rest of the reagent stays", "sort": "conversion", "process": "A model of a step in thermal atomic layer etching. Materials and reagents are varied systematically, so this pair needn't be a known or workable etch.", "surface": "bare NiO(100). The reacting atom is one of the top Ni atoms, chosen for its low coordination. It starts with 5 O as neighbours.", "notation": "Each energy is that of its equation's right side less the left, so it's negative where energy is released. What isn't in square brackets is a gas.", "series": [{"series": "On oxides, AlCl₃ converts the oxide: a metal atom leaves with Cl ligands, and the rest of the reagent stays", "what_changes": "the surface", "here": "bare NiO(100)"}, {"series": "On the (100) face of a rock-salt oxide, AlCl₃ converts the oxide: a metal atom leaves with Cl ligands, and the rest of the reagent stays", "what_changes": "the compound", "here": "NiO"}, {"series": "On bare NiO(100), a reagent converts the oxide: one Ni atom leaves with Cl ligands, and the rest of the reagent stays", "what_changes": "the reagent", "here": "AlCl₃"}, {"series": "On bare NiO(100), MCl₃ converts the oxide: one Ni atom leaves with Cl ligands, and the rest of the reagent stays", "what_changes": "the central atom M", "here": "Al"}], "method": {"slab": "The slab was cut from the crystal, at r²SCAN+rVV10's lattice, as a stoichiometric and nonpolar one whose ending the learned potential PET-MAD chose. Both its sides were relaxed in r²SCAN+rVV10 before its lowest atoms were held. Its ions start in high spin, in an antiferromagnetic order. The searches for lower electronic states keep that order, and no Hubbard U is used. For this record DFT relaxed all but the 64 held atoms of the slab's 160 (Ni₈₀O₈₀), in a periodic cell of 11.75 by 12.08 Å at 76° (1.38 nm²) that is 27.5 Å high.", "dft": "Plane-wave PAW DFT in our DFT code, with a cutoff of 570 eV (around which the plane waves fade out), the Γ point alone, Gaussian smearing of 0.02 eV and a dipole correction. Each gas is one molecule in a box, at the same cutoff. Structures were converged on r²SCAN+rVV10's own forces, to 0.03 eV/Å unless a doubt says otherwise, by our optimiser, in which a learned potential only chooses the next point. Each energy is then a single point with a search for lower electronic states, magnetic ones included. The values in HSE06-D3(BJ), rev-vdW-DF2, RPBE and ωB97M-V are such single points on r²SCAN+rVV10's structures, and not those methods' own minima or saddles. RPBE has no dispersion term, so can put a state that dispersion binds, as it does a large adsorbed molecule, far too high.", "search": "Each changed surface was searched with the potential PET-MAD-S 1.6, learned from r²SCAN without spin, with D3(BJ) added, in 432 relaxations from random starts, short hot dynamics, ligands placed anew and hops of anions. That potential was shown Mg in place of Ni. The lowest forms were then annealed and ranked again by a second learned potential, for further starts. Only forms in which every ligand is whole and bonded to some metal atom or the new centre, and no other metal atom has moved by over 1.6 Å, were counted. Those counts include a deeper search, from new starts and with more moves of anions, for the surface with 1 Al in place of its Ni atom, and 1 Cl adsorbed. Molecules' shapes and spins were searched with the learned potential OrbMol-v2. DFT relaxed the lowest one or few of each, and its own lowest is given. A lower form may exist."}, "known_errors": ["This sort of step hasn't been checked against measurements on surfaces.", "A search with twice the effort and another seed led DFT to a form of one of the changed surfaces over 0.1 eV lower in 11 of 46 repeated cases (by up to 1.33 eV). Those repeats were made without any deeper search. On halides, slabs with 1.5 to 2.1 times the atoms changed 12 cases' energies by 0.076 eV on average (2.1% of their mean size), and by at most 0.22. VASP, on the same structures and where it found the same total moments, changed 26 cases' energies by 0.035 eV on average (1.3% of their mean size), and by at most 0.18. A finer k-mesh changed 24 cases' energies by 0.007 eV on average (0.2% of their mean size), and by at most 0.08.", "With two or more ligands on the atom, one search alone can miss a far lower form. ", "Molecules and crystals passed our check of the changes between like cases, against measured or tabulated enthalpies, which include the vibrations that these energies lack. r²SCAN+rVV10's mean errors, with their shares of the enthalpies' mean size, were 0.17 eV (5%) for 19 sublimations of halides, 0.10 eV (9%) for 13 gaseous dimers and adducts, 0.31 eV (33%) for 9 gas reactions that each exchange two to four F for Cl (half of it from InF₃ alone) and 0.33 eV (35%) for 4 reactions that form gaseous acetylacetonates. In the first two groups its values mostly lie above the enthalpies. On r²SCAN+rVV10's structures the four shares were 4, 8, 50 and 52% in HSE06-D3(BJ); 11, 10, 39 and 46% in rev-vdW-DF2; 43, 42, 41 and 53% in RPBE; 4, 5, 35 and 24% in ωB97M-V.", "Energies are electronic ones, extrapolated to no smearing, with no zero-point, thermal or entropy terms and no spin–orbit coupling. They hold for this slab and coverage, and the slab's size wasn't varied for this case.", "These are differences between minima. No barrier was calculated, nor any decomposition of the ligands, and each gas is the one written molecule, though some would condense or form larger ones.", "A conversion counts from the free reagent and the bare surface, so it includes the binding of all that stays. The merely adsorbed reagent may lie far lower, so a negative value doesn't show that the oxide is etched."], "values": [{"quantity": "energy of the conversion", "definition": "[the starting surface] + AlCl₃ → [the surface with 1 Al in place of its Ni atom, and 1 Cl adsorbed] + NiCl₂", "eV": {"r²SCAN+rVV10": -0.94, "HSE06-D3(BJ)": -1.22, "rev-vdW-DF2": -1.19, "RPBE": -1.12, "ωB97M-V": -1.14}, "agreement": "The 4 methods with dispersion agree on the sign, and span 0.28 eV, or 30% of r²SCAN+rVV10's value. RPBE, without dispersion, has the same sign as r²SCAN+rVV10."}], "notes": ["HSE06-D3(BJ)'s values are less sure, since the program warned of the starting surface and the surface with 1 Al in place of its Ni atom, and 1 Cl adsorbed (dispersion reference change).", "D3's coefficients for Ni switch near these structures, by a step of about 0.07 eV for each such atom, so HSE06-D3(BJ)'s values, and any that build on them, are less sure."], "states": {"about": "All of these are r²SCAN+rVV10's, unless a key names another method. An atom's number is its place in the cell, and a bonded neighbour is any atom within about 1.3 times the sum of the covalent radii. Atoms' moments are Hirshfeld's. A slab's gap and edges are those of the whole thin slab at its k-points, surface states and underside included, so they aren't the material's own. Where a molecule has no bound empty level, its LUMO is a state of its box. The dipole is the whole cell's, and is positive where its positive end is on top. Numbers differ from state to state. Positions are those of the reacting atom, its ligands and their bonded neighbours, or of the atoms around a vacancy, with the vacuum along +z.", "each": [{"state": "the starting surface", "formula": "Ni₈₀O₈₀", "bonded_neighbours_Å": {"Ni76": "O123 2.05, O131 2.07, O142 2.07, O139 2.08, O138 2.08"}, "bonds_that_tie_it_to_the_surface_Å": {"Ni76": [2.05, 2.07, 2.07, 2.08, 2.08]}, "bader_charges_e": {"Ni76": 1.24}, "moments_muB": {"cell": 0.0, "Ni76": -1.6, "sizes on the other Ni": "1.55 to 1.60"}, "gap_eV": {"r²SCAN+rVV10": 1.92, "HSE06-D3(BJ)": 3.71}, "band_edges_from_the_vacuum_eV": {"r²SCAN+rVV10": {"highest_filled": -4.81, "lowest_empty": -2.89}, "HSE06-D3(BJ)": {"highest_filled": -5.58, "lowest_empty": -1.87}}, "dipole_e_Å": 0.0, "positions_Å": "Ni76 4.41 7.27 14.25; O123 4.41 7.30 12.20; O131 2.94 5.81 14.26; O138 2.94 8.74 14.26; O139 5.88 8.74 14.26; O142 5.88 5.81 14.26"}, {"state": "AlCl₃", "formula": "AlCl₃", "bonded_neighbours_Å": {"Al1": "Cl3 2.07, Cl2 2.07, Cl4 2.07"}, "bader_charges_e": {"Al1": 2.44, "Cl4": -0.81}}, {"state": "the surface with 1 Al in place of its Ni atom, and 1 Cl adsorbed", "formula": "AlNi₇₉O₈₀Cl", "other_starts_relaxed_by_dft_lie_higher_by_eV": [0.16, 0.16, 0.16], "bonded_neighbours_Å": {"Al160": "O141 1.98, O130 1.98, O137 1.98, O138 1.98, O122 2.09, Cl161 2.22"}, "bonds_that_tie_it_to_the_surface_Å": {"Al160": [1.98, 1.98, 1.98, 1.98, 2.09]}, "ligands'_bonds_to_metal_atoms_Å": ["Cl: Cl161–Al160 2.22"], "bader_charges_e": {"Al160": 2.57, "Cl161": -0.85}, "moments_muB": {"cell": 2.0, "Al160": 0.02, "sizes on the other Ni": "1.55 to 1.62"}, "gap_eV": {"r²SCAN+rVV10": 1.91, "HSE06-D3(BJ)": 3.76}, "band_edges_from_the_vacuum_eV": {"r²SCAN+rVV10": {"highest_filled": -5.64, "lowest_empty": -3.72}, "HSE06-D3(BJ)": {"highest_filled": -6.49, "lowest_empty": -2.73}}, "dipole_e_Å": -0.63, "positions_Å": "O122 4.41 7.29 12.30; O130 3.02 5.89 14.21; O137 3.01 8.67 14.21; O138 5.80 8.67 14.21; O141 5.80 5.89 14.21; Al160 4.41 7.28 14.39; Cl161 4.41 7.28 16.61"}, {"state": "NiCl₂", "formula": "NiCl₂", "bonded_neighbours_Å": {"Ni1": "Cl3 2.04, Cl2 2.04"}, "bader_charges_e": {"Ni1": 0.99, "Cl2": -0.49, "Cl3": -0.49}, "moments_muB": {"molecule": 2.0, "Ni1": 1.55, "Cl2": 0.22, "Cl3": 0.22}, "homo_lumo_gap_eV": {"r²SCAN+rVV10": 2.19, "HSE06-D3(BJ)": 4.02}, "positions_Å": "Ni1 8.01 8.00 8.50; Cl2 8.16 7.54 6.52; Cl3 7.86 8.46 10.48"}]}, "run_times": ["r²SCAN+rVV10 relaxation in our DFT code, with the learned potential PET-MAD choosing the steps, 5 runs (160 to 161 atoms): 346 to 973 s each on 16 vCPUs (AMD EPYC).", "r²SCAN+rVV10 single point in our DFT code, with a search for lower electronic states, 5 runs (160 to 161 atoms): 182 to 302 s each on 16 vCPUs (AMD EPYC, Intel Xeon).", "search for low forms with the learned potential PET-MAD and D3(BJ), 4 runs (161 atoms): 1,217 to 3,890 s each on 16 vCPUs (AMD EPYC).", "search for low forms with the learned potential PET-MAD and D3(BJ) (160 atoms): 2,071 s on 32 vCPUs (AMD EPYC).", "rev-vdW-DF2 single point in our DFT code, with a search for lower electronic states, 2 runs (160 to 161 atoms): 80 to 107 s each on 16 vCPUs (AMD EPYC).", "RPBE single point in our DFT code, with a search for lower electronic states, 2 runs (160 to 161 atoms): 66 to 120 s each on 16 vCPUs (AMD EPYC).", "HSE06-D3(BJ) single point in our DFT code, with a search for lower electronic states, 2 runs (160 to 161 atoms): 31 to 35 s each on one H200.", "ωB97M-V single point in our DFT code, with a search for lower electronic states, 2 runs (160 to 161 atoms): 80 to 83 s each on one H200.", "search for a molecule's low forms with the learned potential OrbMol-v2, 2 runs (3 to 4 atoms): 10 to 17 s each on 8 vCPUs (AMD EPYC).", "r²SCAN+rVV10 relaxation of a molecule in our DFT code, with the learned potential OrbMol-v2 choosing the steps, 2 runs (3 to 4 atoms): 15 to 90 s each on 16 vCPUs (AMD EPYC).", "r²SCAN+rVV10 single point of a molecule in our DFT code, with a search for lower electronic states, 2 runs (3 to 4 atoms): 30 to 88 s each on 8 vCPUs (AMD EPYC).", "rev-vdW-DF2 single point of a molecule in our DFT code, with a search for lower electronic states, 2 runs (3 to 4 atoms): 22 to 54 s each on 8 vCPUs (AMD EPYC).", "RPBE single point of a molecule in our DFT code, with a search for lower electronic states, 2 runs (3 to 4 atoms): 10 to 25 s each on 8 vCPUs (AMD EPYC).", "HSE06-D3(BJ) single point of a molecule in our DFT code, with a search for lower electronic states (4 atoms): 23 s on 8 vCPUs (AMD EPYC).", "ωB97M-V single point of a molecule in our DFT code, with a search for lower electronic states (4 atoms): 54 s on 8 vCPUs (AMD EPYC).", "anneals by molecular dynamics, and relaxations with a learned potential, and not DFT (161 atoms): 93 s on one shared H100.", "HSE06-D3(BJ) single point of a molecule in our DFT code, with a search for lower electronic states (3 atoms): 13 s on one H200.", "ωB97M-V single point of a molecule in our DFT code, with a search for lower electronic states (3 atoms): 22 s on one H200."]}